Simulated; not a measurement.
{"formula": "ZnCrPa2O8", "space_group": "C2/m", "property": "magnetic ground state among collinear orders", "method": {"name": "r²SCAN", "program": "dft", "known_error": "On insulators without a U in our tests, it told rightly whether a magnet has a net moment or is an antiferromagnet in 124 of 135, missed measured ordered moments by 0.4 μB on average, and gave an order to 9 of 22 that really have none. Its competing phases and elements may have used any of our builds. Put on one zero, their energies agreed within 0.13 meV per atom in nine of ten, but about one magnetic run in fifty ended in another state."}, "notes": ["The moments are spins alone, and a site's is that within a sphere whose radius is about 0.4 of its atom's shortest bond.", "A label such as O1 counts that element's sites, in the structure's order.", "The values with spin–orbit coupling rest on a further run, with no atom moved and the spins started along c. All the others leave it out.", "Few compounds of Pa have been made, so a missing competing phase is likelier than usual."], "caution": "Some of these results are doubtful; see the notes after them.", "structure": {"cell": {"a": 6.3, "b": 6.611, "c": 7.166, "beta": 91.76}, "sites": [["Zn", "2a", 0, 0, 0], ["Cr", "2c", 0, 0, 0.5], ["Pa", "4i", 0.4643, 0, 0.7486], ["O", "4i", 0.2889, 0, 0.4768], ["O", "4i", 0.2969, 0, 0.0203], ["O", "8j", 0.0314, 0.1908, 0.7123]], "relaxed_in": "r²SCAN", "starting_structure": "a calculated one from the Alexandria database"}, "values": {"magnetic_order": "antiferromagnetic", "kind_of_order_is_decided_in_this_method": true, "net_moment_μB_per_formula_unit": 0.0, "site_moments_μB": {"Cr": [1.65, -1.65], "O1": [0.04, -0.04]}, "with_spin_orbit": {"sizes_of_spin_moments_μB": {"Cr": 1.65}}, "without_it_on_the_same_k_points": {"sizes_of_spin_moments_μB": {"Cr": 1.65}}, "list_of_orders": [{"order": "the ground state's order (spins opposed in all of the Cr–Cr pairs at 4.57 Å and all at 7.17 Å)", "energy_meV_per_magnetic_atom": -1.1}, {"order": "spins opposed in half of the Cr–Cr pairs at 4.57 Å and none at 7.17 Å", "energy_meV_per_magnetic_atom": -1.0}, {"order": "spins opposed in all of the Cr–Cr pairs at 4.57 Å and none at 7.17 Å", "energy_meV_per_magnetic_atom": -0.9}, {"order": "spins opposed in half of the Cr–Cr pairs at 4.57 Å and all at 7.17 Å", "energy_meV_per_magnetic_atom": -0.9}, {"order": "parallel spins", "energy_meV_per_magnetic_atom": 0}]}, "ground_state": {"method": "r²SCAN", "program": "dft", "energy_above_hull_meV_per_atom": 151}, "notes_on_the_results": {"notes": ["By their coarse meshes of k-points, the list's energies can be several meV off.", "Spins are opposed in all of the Cr–Cr pairs at 4.57 Å and in none at 6.30 Å.", "This is the lowest state found from seven collinear starts. The list's distances and energies, per Cr, are from rougher runs with fewer k-points, on the structure relaxed from parallel spins. With the full k-points, and relaxed only where that promised a gain, this state lies 1.1 meV per Cr below parallel spins. Relaxing this order promised next to no gain, so its structure is the one to which the parallel start relaxed. The list leaves out further states, from +0.4 up.", "Without a U, the gap in r²SCAN of a compound with moments on an open d shell can be several times too narrow."]}}